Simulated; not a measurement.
{"formula": "ErScO2Te", "space_group": "P2_1/m", "property": "relaxed structure and formation energy", "method": {"name": "r²SCAN", "program": "our DFT code", "known_error": "On compounds of trivalent lanthanides with 4f in the core in our tests, it missed measured volumes by 1.5% and five formation enthalpies by 0.1 eV per atom on average. Its competing phases and elements may have used any of our builds. Put on one zero, their energies agreed within 0.13 meV per atom in nine of ten, but about one magnetic run in fifty ended in another state."}, "notes": ["A learned potential took the relaxation's first steps, and DFT finished it. No distortion of lower symmetry was looked for, except any that an order of spins or orbitals brings, so the crystal may be unstable against one.", "The values with spin–orbit coupling rest on a further run, with no atom moved. All the others leave it out. In our tests on six compounds, our DFT code and VASP differed by 0.01 eV per atom on average in the coupling's effect on the formation energy.", "The hull is built from a list of measured and predicted phases of these elements, in the same method. Most of those were relaxed by a learned potential and then loosely by DFT, which in a few left the potential's cell as it was.", "A label such as O1 counts that element's sites, in the structure's order.", "Our list of phases has no other structure of this formula, so none was compared.", "Er is calculated as trivalent, with its 4f electrons held in the core, so their moment and levels are left out. Its PAW file is pslibrary's, regenerated with an added f projector that was set by agreement with VASP.", "Holding 4f in the core leaves false steps in formation energy from one lanthanide to the next. In our tests against measurement, and relative to La₂O₃, the sesquioxides in plain r²SCAN are bound too weakly by 0.4 eV for each Pr, 0.25 for Nd and 0.1 for Sm, and too strongly by up to 0.1 for Tb to Er and 0.2 for Tm. Gd's and Lu's, with 4f in the valence, are 0.15 and 0.2 too weak on that scale. The steps are smaller in alloys. The energy above the hull mostly cancels these steps. A frozen 4f shell overstates the lanthanides' contraction. In our r²SCAN tests against measured cells, insulators' volumes were typically 2% too large with Pr or Nd and 1 to 2% too small with Dy to Tm, against 0.5% too large with Y, La or Lu.", "The gap in r²SCAN is typically 20 to 30% too narrow, by our tests.", "Its values with spin–orbit coupling are our DFT code's without it, plus the changes that VASP finds in r²SCAN, since our DFT code can't add it with our PAW files that hold 4f electrons in the core."], "structure": {"cell": {"a": 6.579, "b": 3.959, "c": 7.397, "beta": 107.83}, "sites": [["Er", "2e", 0.1739, 0.25, 0.4258], ["Sc", "2e", 0.1451, 0.25, 0.9134], ["O", "2e", 0.9812, 0.25, 0.6286], ["O", "2e", 0.9838, 0.25, 0.1122], ["Te", "2e", 0.542, 0.25, 0.2479]], "relaxed_in": "r²SCAN", "before_relaxation": {"source": "a calculated one from the Alexandria database", "space_group": "P2_1/m", "cell": {"a": 6.617, "b": 3.985, "c": 7.44, "beta": 107.73}, "sites": [["Er", "2e", 0.1754, 0.25, 0.4265], ["Sc", "2e", 0.1447, 0.25, 0.9126], ["O", "2e", 0.9798, 0.25, 0.6277], ["O", "2e", 0.9849, 0.25, 0.113], ["Te", "2e", 0.5425, 0.25, 0.2457]]}}, "values": {"formation_energy_eV_per_atom": -3.191, "energy_above_hull_meV_per_atom": 0, "band_gap_eV": 1.68, "gap_is_direct": false, "least_direct_gap_eV": 2.33, "density_g_per_cm3": 6.73, "volume_Å3_per_atom": 18.34, "magnetic_order_without_4f_moments": "none", "formation_energy_with_spin_orbit_eV_per_atom": -3.181, "band_gap_with_spin_orbit_eV": 1.58, "least_direct_gap_with_spin_orbit_eV": 2.25, "dimensions_of_bonding": 3, "is_polar": false, "nearest_neighbours_Å": {"Sc–O": 2.05, "Er–O": 2.21, "Sc–Te": 3.0}, "neighbours": {"Er": "4 O (2 at 2.21, 1 at 2.24 and 1 at 2.27 Å) and 3 Te (1 at 3.09 and 2 at 3.24 Å) [1 more Te at 3.96 Å]", "Sc": "4 O (1 at 2.05, 1 at 2.06 and 2 at 2.14 Å), 3 Te (1 at 3.00 and 2 at 3.33 Å) and 2 Sc at 3.27 Å", "O1": "1 Sc at 2.05 Å and 3 Er (2 at 2.21 and 1 at 2.24 Å)", "O2": "3 Sc (1 at 2.06 and 2 at 2.14 Å) and 1 Er at 2.27 Å", "Te": "3 Sc (1 at 3.00 and 2 at 3.33 Å) and 3 Er (1 at 3.09 and 2 at 3.24 Å)"}, "shortest_distances_of_other_pairs_Å": {"Er–Sc": 3.38, "Er–Er": 3.45}, "lowest_mixture_of_other_formulas": [{"formula": "Er2O2Te", "space_group": "I4/mmm", "share_of_atoms": 0.5, "formation_energy_eV_per_atom": -3.305, "structure_is_from": "the Materials Project"}, {"formula": "Sc2O3", "space_group": "Ia-3", "share_of_atoms": 0.333, "formation_energy_eV_per_atom": -3.857, "structure_is_from": "the Materials Project"}, {"formula": "Sc2Te3", "space_group": "Fddd", "share_of_atoms": 0.167, "formation_energy_eV_per_atom": -1.443, "structure_is_from": "the Materials Project"}], "energy_above_that_mixture_meV_per_atom": -12}, "notes_on_the_results": {"notes": ["Through its 4 O and 3 Te, Er shares a face with 1 Sc, edges with 6 Er and 3 Sc, and corners with 6 Sc. Through its 4 O and 3 Te, Sc shares a face with 1 Er, edges with 3 Er and 6 Sc, and corners with 6 Er.", "The formation energy is relative to hcp Er (taken without spin, though weak 5d moments would lower that metal by about 20 meV per atom in r²SCAN with 4f frozen), hcp Sc (ferromagnetic in r²SCAN, unlike the real metal; the moments lower that metal by about 40 meV per Sc atom), O₂ molecules and trigonal Te.", "No moments survive from a start with parallel spins.", "The band gap is indirect, from Γ to a point near k = (0.5, 0.45, −0.5). The least direct gap lies at Γ. Here k is in the reciprocal axes of the conventional cell.", "In VASP's r²SCAN, the gap with spin–orbit coupling is 1.57 eV, against 1.67 eV without it."]}, "run_times": {"relaxation_and_ground_state": ["The learned potential PET-OMat, first guess at the structure, which DFT may not use (10 atoms): 11 s on 4 vCPUs (AMD EPYC).", "Our DFT code, r²SCAN single point, 2 runs (10 atoms): 10 s (48 k-points, spin-polarised) and 17 s (210 k-points) on 4 vCPUs (Intel Xeon).", "Our DFT code, r²SCAN relaxation (10 atoms, 48 k-points, 6 steps): 13 s on 4 vCPUs (Intel Xeon).", "Our DFT code, r²SCAN single point with band energies (10 atoms, 50 k-points, bands at 121 k-points): 14 s on 16 vCPUs (Intel Xeon).", "Our DFT code, r²SCAN single point with band energies, 2 runs (10 atoms, 50 k-points): 8 s (bands at 9 k-points) and 10 s (bands at 19 k-points) on 4 vCPUs (Intel Xeon)."]}}